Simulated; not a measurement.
{"conductor": "Mo (bcc)", "boundary": "Σ7 (321)[-111] symmetric tilt boundary", "disorientation_deg": 38.2, "guest": "Sc", "series": ["The resistance that guests add to the Σ7 (321)[-111] symmetric tilt boundary of Mo (bcc)", "The resistance that Sc adds to conductors' grain boundaries"], "method": "Landauer transmission at zero bias between two semi-infinite perfect crystals, from plane-wave PAW DFT in our DFT code, in r²SCAN, PBEsol and LAK (the meta-GGA of Lebeda, Aschebrock and Kümmel), all on one structure. The junction's potential comes from a slab of 59 atoms, with about 15 Å or more of each crystal, k-points that span 38 Å or more, a Gaussian smearing of 0.1 eV and no search for lower electronic states. Each crystal's potential comes from a bulk run of its own. The plane waves fade out smoothly around 450 eV in r²SCAN, 300 eV in PBEsol and 570 eV in LAK. The conductance per area, G, is averaged over the electrons' energies at 300 K, with the atoms at rest, and is summed over 1,732 inequivalent k-points in r²SCAN, which the program refined. With G₁ and G₂ the perfect crystals' ballistic conductances, the specific resistance is 1/G − (1/G₁ + 1/G₂)/2, a formula that takes the arriving electrons' directions to be randomised. 1 fΩ m² is 10⁻¹⁵ Ω m². Those sizes and methods are of the cell with 5.38 guests per nm². The clean boundary has the same cutoffs, in its own repeat.", "structure_found_by": "The clean boundary is flat, ordered and at 0 K. 2,444 trials on interatomic potentials, ranked by the learned potential PET-MAD, proposed its forms. r²SCAN relaxed the best in a periodic bicrystal, whose boundaries are about 13 Å apart, and this is the lowest that ended soundly, or the simplest that ties with it. It was then set between two perfect crystals at r²SCAN's lattice, which were held at the offset of that bicrystal's grains, and r²SCAN relaxed the 20 Å between them again, in a slab with about 7 Å or more of each. At 1.08 guests per nm², a learned potential proposed the guest's sites, r²SCAN relaxed 7 of them, and the lowest sound one was taken. Each denser cell starts from that site in a smaller repeat, with no new search, so it needn't be the lowest form at its coverage, and whether it would form wasn't calculated. Every cell was relaxed as a bicrystal with guests at one of its two boundaries, whose grains could part and slide, and then between perfect crystals as the clean one was. The guests are an ordered array, and not a random one. The dilute guest had no moment over 0.1 μB, so no cell has spin.", "tests": "On 15 ordered grain boundaries in 11 conductors, 25 Å of each crystal in the slab changed the resistance by at most 0.5%. Relaxing a region about 10 Å thicker around each of those boundaries changed its resistance by at most 2%. As a second code, SIESTA with TBtrans repeated 200 of our smaller ordered boundaries in PBEsol, on the same structures and by the same formula. Of those, 95 had a guest, and 183 were drawn at random. It gave no result on 2 more. Our DFT code's whole resistance differed from SIESTA's by a median 1.3%, and by at most 20%. In seven null tests, in which the guest was the host's own atom in a shaken supercell, the resistance came within 1.5% of the clean boundary's, and our margin for a real change is twice that. Without the refined run, what the guests add in the main method moved by a median 0.2% of the clean boundary's resistance, and by at most 3%, in 51 cells of 19 cases. A null test at copper's coherent twin was then 3.6% off, so without that run the margin is 7% at a boundary that reflects under a tenth.", "lab_check": "We found no usable measurement of what a known amount of an impurity adds to a boundary's resistance. On elemental metals' clean boundaries this method missed its lab check, as in earlier studies, since real polycrystals resisted up to several times as much.", "the_dilute_site": {"about": "In r²SCAN, PBEsol and RPBE, on r²SCAN's structures, scaled to each method's lattice, at a fixed length and at 0 K. A negative energy favours the boundary over the guest's lowest site in the bulk. In 20 tests, twice the area moved such an energy by about 0.04 eV on average (3 to 6% of the mean size), and by 0.2 eV at most. The lab check above isn't of these energies.", "sort": "in place of Mo", "distance_from_the_boundary's_plane_A": 0.68, "segregation_energy_eV": {"r²SCAN": -0.76, "PBEsol": -0.69, "RPBE": -0.73}}, "by_coverage": [{"guests_per_nm2": 1.08, "guests'_spacing_along_their_rows_and_between_those_A": [9.3, 9.9], "doubts": ["Some of these results are doubtful; see the notes after them."], "results": {"r²SCAN": {"specific_resistance_fOhm_m2": 0.857, "conductance_per_fOhm_m2": 0.5896, "perfect_crystal's_ballistic_conductance_per_fOhm_m2": 1.19, "percent_of_channels_reflected": 50.5, "program's_estimate_of_the_k_sum's_error_in_the_conductance_percent": 0.8}, "PBEsol": {"specific_resistance_fOhm_m2": 0.822, "conductance_per_fOhm_m2": 0.6123, "perfect_crystal's_ballistic_conductance_per_fOhm_m2": 1.23, "percent_of_channels_reflected": 50.3, "program's_estimate_of_the_k_sum's_error_in_the_conductance_percent": 0.7}, "LAK": {"specific_resistance_fOhm_m2": 0.902, "conductance_per_fOhm_m2": 0.5636, "perfect_crystal's_ballistic_conductance_per_fOhm_m2": 1.15, "percent_of_channels_reflected": 50.8, "program's_estimate_of_the_k_sum's_error_in_the_conductance_percent": 0.8}}, "clean_boundary's_specific_resistance_fOhm_m2": {"r²SCAN": 0.767, "PBEsol": 0.738, "LAK": 0.802}, "added_resistance_fOhm_m2": {"r²SCAN": 0.091, "PBEsol": 0.084, "LAK": 0.1}, "added_as_percent_of_the_clean": {"r²SCAN": 12, "PBEsol": 11, "LAK": 12}, "agreement": "All 3 methods with a value have it raise the resistance, by 11% to 12%.", "in_r²SCAN": {"guest's_neighbours_within_1.25_times_its_shortest_bonds_A": {"Mo": [2.79, 2.85, 2.89, 2.9, 2.92, 3.1, 3.12, 3.15, 3.21, 3.22, 3.25, 3.3, 3.48, 3.51]}, "widening_over_the_clean_boundary_A": 0.02, "grains'_slide_from_the_start_A": 0.21, "largest_change_in_a_distance_under_3.5_A_from_the_start_A": 0.15, "guest's_Bader_charge_e": 1.46}, "notes_on_the_results": {"doubts": ["In r²SCAN and PBEsol and LAK this cell or the clean one lacks the second, refined self-consistent run, so their difference is less sure.", "In the transmission's longer slab r²SCAN leaves a force of 0.11 eV/Å on a relaxed atom."]}}, {"guests_per_nm2": 2.69, "guests'_spacing_along_their_rows_and_between_those_A": [5.5, 6.8], "doubts": ["Some of these results are doubtful; see the notes after them."], "results": {"r²SCAN": {"specific_resistance_fOhm_m2": 0.928, "conductance_per_fOhm_m2": 0.5655, "perfect_crystal's_ballistic_conductance_per_fOhm_m2": 1.19, "percent_of_channels_reflected": 52.5, "program's_estimate_of_the_k_sum's_error_in_the_conductance_percent": 0.8}, "PBEsol": {"specific_resistance_fOhm_m2": 0.888, "conductance_per_fOhm_m2": 0.5882, "perfect_crystal's_ballistic_conductance_per_fOhm_m2": 1.23, "percent_of_channels_reflected": 52.2, "program's_estimate_of_the_k_sum's_error_in_the_conductance_percent": 0.8}, "LAK": {"specific_resistance_fOhm_m2": 0.977, "conductance_per_fOhm_m2": 0.5403, "perfect_crystal's_ballistic_conductance_per_fOhm_m2": 1.14, "percent_of_channels_reflected": 52.8, "program's_estimate_of_the_k_sum's_error_in_the_conductance_percent": 0.8}}, "clean_boundary's_specific_resistance_fOhm_m2": {"r²SCAN": 0.767, "PBEsol": 0.738, "LAK": 0.802}, "added_resistance_fOhm_m2": {"r²SCAN": 0.162, "PBEsol": 0.15, "LAK": 0.176}, "added_as_percent_of_the_clean": {"r²SCAN": 21, "PBEsol": 20, "LAK": 22}, "agreement": "All 3 methods with a value have it raise the resistance, by 20% to 22%.", "in_r²SCAN": {"guest's_neighbours_within_1.25_times_its_shortest_bonds_A": {"Mo": [2.73, 2.74, 2.78, 2.91, 2.92, 3.11, 3.14, 3.15, 3.2, 3.21, 3.26, 3.3]}, "widening_over_the_clean_boundary_A": 0.05, "grains'_slide_from_the_start_A": 0.36, "largest_change_in_a_distance_under_3.5_A_from_the_start_A": 0.22, "guest's_Bader_charge_e": 1.43}, "notes_on_the_results": {"doubts": ["From its start at the searched site the grains slid by 0.4 Å, and neighbours' distances changed by up to 0.2 Å. So the boundary has changed its form, and the added resistance includes that.", "In r²SCAN and PBEsol and LAK this cell or the clean one lacks the second, refined self-consistent run, so their difference is less sure.", "In the transmission's longer slab r²SCAN leaves a force of 0.12 eV/Å on a relaxed atom."]}}, {"guests_per_nm2": 5.38, "guests'_spacing_along_their_rows_and_between_those_A": [2.7, 6.8], "doubts": ["Some of these results are doubtful; see the notes after them."], "results": {"r²SCAN": {"specific_resistance_fOhm_m2": 0.936, "conductance_per_fOhm_m2": 0.5634, "perfect_crystal's_ballistic_conductance_per_fOhm_m2": 1.19, "percent_of_channels_reflected": 52.7, "program's_estimate_of_the_k_sum's_error_in_the_conductance_percent": 0.7}, "PBEsol": {"specific_resistance_fOhm_m2": 0.895, "conductance_per_fOhm_m2": 0.5856, "perfect_crystal's_ballistic_conductance_per_fOhm_m2": 1.23, "percent_of_channels_reflected": 52.4, "program's_estimate_of_the_k_sum's_error_in_the_conductance_percent": 0.7}, "LAK": {"specific_resistance_fOhm_m2": 0.98, "conductance_per_fOhm_m2": 0.5399, "perfect_crystal's_ballistic_conductance_per_fOhm_m2": 1.15, "percent_of_channels_reflected": 52.9, "program's_estimate_of_the_k_sum's_error_in_the_conductance_percent": 0.7}}, "clean_boundary's_specific_resistance_fOhm_m2": {"r²SCAN": 0.767, "PBEsol": 0.738, "LAK": 0.802}, "added_resistance_fOhm_m2": {"r²SCAN": 0.169, "PBEsol": 0.157, "LAK": 0.178}, "added_as_percent_of_the_clean": {"r²SCAN": 22, "PBEsol": 21, "LAK": 22}, "agreement": "All 3 methods with a value have it raise the resistance, by 21% to 22%.", "in_r²SCAN": {"guest's_neighbours_within_1.25_times_its_shortest_bonds_A": {"Sc": [2.73, 2.73], "Mo": [2.8, 2.94, 2.94, 3.22, 3.22, 3.23, 3.23, 3.25, 3.25, 3.26]}, "widening_over_the_clean_boundary_A": 0.13, "grains'_slide_from_the_start_A": 0.4, "largest_change_in_a_distance_under_3.5_A_from_the_start_A": 0.21, "guest's_Bader_charge_e": 1.31}, "notes_on_the_results": {"doubts": ["From its start at the searched site the grains slid by 0.4 Å, and neighbours' distances changed by up to 0.2 Å. So the boundary has changed its form, and the added resistance includes that.", "In r²SCAN and PBEsol and LAK this cell or the clean one lacks the second, refined self-consistent run, so their difference is less sure.", "In the transmission's longer slab r²SCAN leaves a force of 0.11 eV/Å on a relaxed atom."]}}], "the_boundary": {"about": "In r²SCAN, for the clean boundary in the periodic bicrystal. A bond joins atoms within 3.8 Å. An atom is disturbed if its neighbours lie, as a root mean square, over a tenth of the shortest bond from their places in either grain.", "lattice_constants_A": [3.151, 3.151, 3.151], "energy_J_m2": 1.988, "excess_volume_A3_per_A2": 0.24, "repeat's_area_A2": 18.6, "the_boundary's_plane_is": "no mirror or glide plane", "disturbed_atoms_per_nm2": 32.3, "net_bonds_missing_per_nm2": 10.8, "shortest_distances_A": {"bicrystal": {"Mo–Mo": 2.5}, "bulk": {"Mo–Mo": 2.73}}}, "structure_at_5.38_guests_per_nm2": {"guest's_place_among_the_atoms_between_counted_from_0": 11, "repeat_in_the_plane_A": [[2.7287, 0.0, 0.0], [-0.9096, 6.8065, 0.0]], "lower_crystal": {"fills_the_heights_below_A": 3.265, "vectors_A": [[2.7287, 0.0, 0.0], [-0.9096, 6.8065, 0.0], [-0.9096, 2.4309, 0.8421]], "atoms_A": [["Mo", -0.02, 4.595, 6.212]]}, "atoms_between_A": [["Mo", 1.799, 4.104, 3.688], ["Mo", 0.884, 6.534, 4.522], ["Mo", 0.882, 2.158, 5.363], ["Mo", -0.024, 4.584, 6.211], ["Mo", -0.026, 0.217, 7.05], ["Mo", 1.805, 2.652, 7.905], ["Mo", 0.887, 5.08, 8.728], ["Mo", 0.89, 0.703, 9.559], ["Mo", -0.039, 3.142, 10.454], ["Mo", 1.787, 5.539, 11.214], ["Mo", 1.822, 1.241, 12.034], ["Sc", 0.775, 3.528, 13.552], ["Mo", -0.082, 6.199, 13.554], ["Mo", 1.821, 1.239, 15.074], ["Mo", 1.788, 5.537, 15.893], ["Mo", -0.038, 3.14, 16.65], ["Mo", 0.892, 0.704, 17.548], ["Mo", 0.888, 5.08, 18.382], ["Mo", 1.806, 2.65, 19.2], ["Mo", -0.028, 0.217, 20.059], ["Mo", -0.019, 4.585, 20.896], ["Mo", 0.884, 2.165, 21.747], ["Mo", 0.893, 6.535, 22.576]], "upper_crystal": {"fills_the_heights_above_A": 23.001, "vectors_A": [[-2.7287, 0.0, 0.0], [0.9096, -6.8065, 0.0], [0.9096, -2.4309, 0.8421]], "atoms_A": [["Mo", 1.799, 2.652, 19.212]]}}, "run_times": ["r²SCAN relaxation between two leads, in our DFT code, 2 runs (39 atoms): 65 to 66 s each on 16 vCPUs (AMD EPYC).", "r²SCAN relaxation of a bicrystal and its third vector, in our DFT code (150 atoms): 23 s on one H100.", "r²SCAN relaxation of a bicrystal and its third vector, in our DFT code (150 atoms): 181 s on 32 vCPUs (AMD EPYC).", "r²SCAN relaxation between two leads, in our DFT code (195 atoms): 30 s on one H100.", "r²SCAN transmission in our DFT code (295 atoms): 571 s on one H100.", "PBEsol transmission in our DFT code (295 atoms): 504 s on one H100.", "LAK transmission in our DFT code (295 atoms): 791 s on one H100.", "r²SCAN transmission in our DFT code, 2 runs (59 atoms): 1,322 to 2,226 s each on 16 vCPUs (AMD EPYC, Intel Xeon).", "PBEsol transmission in our DFT code, 2 runs (59 atoms): 1,383 to 1,477 s each on 16 vCPUs (AMD EPYC 9755, Intel Xeon).", "LAK transmission in our DFT code, 2 runs (59 atoms): 2,272 to 2,984 s each on 16 vCPUs (AMD EPYC 9755, Intel Xeon).", "r²SCAN relaxation of a bicrystal and its third vector, in our DFT code, 4 runs (30 to 60 atoms): 48 to 188 s each on 16 vCPUs (AMD EPYC, Intel Xeon).", "r²SCAN relaxation between two leads, in our DFT code (78 atoms): 202 s on 32 vCPUs (AMD EPYC 9755).", "r²SCAN transmission in our DFT code (118 atoms): 4,442 s on 32 vCPUs (Intel Xeon).", "PBEsol transmission in our DFT code (118 atoms): 2,576 s on 32 vCPUs (Intel Xeon).", "LAK transmission in our DFT code (118 atoms): 1,853 s on 32 vCPUs (AMD EPYC)."]}